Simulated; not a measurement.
{"formula": "CaEu3Nb2O9", "space_group": "P-3m1", "property": "magnetic ground state among collinear orders", "method": {"name": "r²SCAN", "program": "dft", "known_error": "On compounds whose moments are Eu's in our tests, it told rightly whether a magnet has a net moment or is an antiferromagnet in 40 of 65, gave a net moment to 25 of the 51 antiferromagnets, and gave moments to all 6 that have no magnetic order. Its competing phases and elements may have used any of our builds. Put on one zero, their energies agreed within 0.13 meV per atom in nine of ten, but about one magnetic run in fifty ended in another state."}, "notes": ["The moments are spins alone, and a site's is that within a sphere whose radius is about 0.4 of its atom's shortest bond.", "A label such as Eu1 counts that element's sites, in the structure's order.", "r²SCAN can make the volume of a compound of divalent Eu 5% too small.", "r²SCAN puts europium's filled 4f states too high, so the real gap may be much wider than r²SCAN's."], "caution": "Some of these results are doubtful; see the notes after them.", "structure": {"cell": {"a": 5.745, "c": 7.462}, "sites": [["Ca", "1a", 0, 0, 0], ["Eu", "1b", 0, 0, 0.5], ["Eu", "2d", "1/3", "2/3", 0.228], ["Nb", "2d", "1/3", "2/3", 0.6772], ["O", "3f", 0.5, 0, 0.5], ["O", "6i", 0.1686, 0.8314, 0.8009]], "relaxed_in": "r²SCAN", "starting_structure": "a guess, made by putting other elements into another crystal's structure, and relaxing or resizing it with learned potentials"}, "values": {"magnetic_order": "ferromagnetic", "kind_of_order_is_decided_in_this_method": false, "net_moment_μB_per_formula_unit": 21.0, "magnetisation_T": 1.15, "site_moments_μB": {"Eu1": 6.81, "Eu2": 6.78, "Nb": 0.04}, "list_of_orders": [{"order": "parallel spins", "energy_meV_per_magnetic_atom": 0}, {"order": "spins opposed in none of the Eu1–Eu2 pairs at 3.89 Å, all of the Eu2–Eu2 pairs at 4.75 Å, none at 5.24 Å, none of the Eu1–Eu1 pairs at 5.75 Å and none of the Eu2–Eu2 pairs at 5.75 Å", "energy_meV_per_magnetic_atom": 0.6}, {"order": "spins opposed in half of the Eu1–Eu2 pairs at 3.89 Å, none of the Eu2–Eu2 pairs at 4.75 Å, all at 5.24 Å, none of the Eu1–Eu1 pairs at 5.75 Å and none of the Eu2–Eu2 pairs at 5.75 Å", "energy_meV_per_magnetic_atom": 2.2}]}, "ground_state": {"method": "r²SCAN", "program": "dft", "energy_above_hull_meV_per_atom": 66}, "notes_on_the_results": {"notes": ["By their coarse meshes of k-points, the list's energies can be several meV off.", "Going by its formulas, the lowest mixture of competing phases holds more trivalent Eu than the crystal does. r²SCAN binds that ion too weakly, and so puts the crystal too low against that mixture.", "The magnetic order is undecided, since the lowest states are too close to rank with confidence. One of them has opposed spins and no net moment, and the values are for another. The pairs that O bridges at over 140° are Eu–O–Eu at 5.24 Å (180°) and 5.75 Å (171 to 180°).", "This is the lowest state found from 12 collinear starts. The list's distances and energies, per Eu, are from rougher runs with fewer k-points, on the structure relaxed from parallel spins. With the full k-points, and relaxed only where that promised a gain, the best other state lies 0.6 meV per Eu higher. The list leaves out further states, from +2.3 up."]}}